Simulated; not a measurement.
{"formula": "TiNi2P2", "space_group": "P-3m1", "property": "magnetic ground state among collinear orders", "method": {"name": "r²SCAN", "program": "dft", "known_error": "On metals of V to Ni other than oxides and halides in our tests, it told rightly whether a magnet has a net moment or is an antiferromagnet in 82 of 96, made strong magnets' net moments 14% too large on average, and gave moments to 13 of 22 that have no magnetic order. Its competing phases and elements may have used any of our builds. Put on one zero, their energies agreed within 0.13 meV per atom in nine of ten, but about one magnetic run in fifty ended in another state."}, "notes": ["The moments are spins alone, and a site's is that within a sphere whose radius is about 0.4 of its atom's shortest bond.", "Plain r²SCAN's moments in the antiferromagnetic metals that we tested were about right where the measured ones are large, but 1 to 2 μB too high where those are about 2 μB or less. Plain r²SCAN also gives moments, small or large, to many metals that have no magnetic order."], "caution": "Some of these results are doubtful; see the notes after them.", "structure": {"cell": {"a": 3.631, "c": 5.796}, "sites": [["Ti", "1a", 0, 0, 0], ["Ni", "2d", "1/3", "2/3", 0.3596], ["P", "2d", "1/3", "2/3", 0.747]], "relaxed_in": "r²SCAN", "starting_structure": "a calculated one from the Alexandria database"}, "values": {"magnetic_order": "antiferromagnetic", "kind_of_order_is_decided_in_this_method": true, "net_moment_μB_per_formula_unit": 0.0, "site_moments_μB": {"Ni": [0.23, -0.23]}, "list_of_orders": [{"order": "the ground state's order (spins opposed in all of the Ni–Ni pairs at 4.67 Å)", "energy_meV_per_magnetic_atom": -7.0}, {"order": "parallel spins (0.1 μB on Ni)", "energy_meV_per_magnetic_atom": 0}, {"order": "no moments", "energy_meV_per_magnetic_atom": 1.6}]}, "ground_state": {"method": "r²SCAN", "program": "dft", "energy_above_hull_meV_per_atom": 15}, "notes_on_the_results": {"notes": ["By their coarse meshes of k-points, the list's energies can be several meV off.", "Spins are parallel out to 4.50 Å, and opposed in all of the Ni–Ni pairs at 4.67 Å and in none at 5.78 Å. The spins form (001) layers 1.6 to 4.2 Å apart, two up and two down. DFT often gives a metal weak moments that the real one lacks, so this one's may not be real.", "This is the lowest state found from ten collinear starts. The list's distances and energies, per Ni, are from rougher runs with fewer k-points, on the structure relaxed from parallel spins. With the full k-points, and relaxed only where that promised a gain, this state lies 5.9 meV per Ni below the state without moments. Relaxing this order promised next to no gain, so its structure is the one to which the parallel start relaxed."]}}